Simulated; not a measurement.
{"formula": "CaTi2F10", "space_group": "C2", "property": "surface energy and band edges", "of": {"face": "(0 0 1)", "termination": "half a plane of F, with F at 0.80 Å and TiF at 1.70 Å beneath it as cut"}, "method": {"name": "r²SCAN on a slab, with HSE06 for the band edges that are marked so", "program": "dft", "known_error": "In our tests on ten faces, ionisation energies were on average 0.4 eV off in HSE06 and 0.8 in r²SCAN, and up to 1.1 and 1.7 too low (MgO), and seven faces' affinities 0.3 and 0.4 eV off on average, and up to 0.9 and 1.2; the surface energy is untested."}, "notes": ["The band edges are the crystal's own, and leave out the face's states in the gap.", "The cut leaves half of one plane on each side, and a face that ends in a whole plane can have very different values.", "The cut breaks 3.4 Ti–F (1.93 Å) bonds per nm², for the two new faces together.", "The slab is bare and stoichiometric. A learned potential (PET-OMat) chose its cut and starting positions, from which r²SCAN relaxed it, with its middle held. A reconstruction may have been missed.", "The remaining notes are on the crystal's structure and ground state.", "The gap of a halide in r²SCAN is typically 25 to 35% too narrow, by our tests."], "caution": "Some of these results are doubtful; see the notes after them.", "structure": {"cell": {"a": 9.067, "b": 6.547, "c": 7.738, "beta": 117.09}, "sites": [["Ca", "2a", 0, 0, 0], ["Ti", "4c", 0.0096, 0.4609, 0.258], ["F", "2a", 0, 0.3993, 0], ["F", "2b", 0, 0.5029, 0.5], ["F", "4c", 0.0189, 0.7309, 0.1954], ["F", "4c", 0.0181, 0.181, 0.7515], ["F", "4c", 0.2275, 0.44, 0.3844], ["F", "4c", 0.2238, 0.4902, 0.862]], "relaxed_in": "r²SCAN", "starting_structure": "a calculated one from the Materials Project", "slab": {"atoms": 78, "thickness_A": 20.7, "surface_cell": {"a": 6.55, "b": 9.07, "gamma": 90.0}}}, "values": {"surface_energy_J_per_m2": 0.17, "ionisation_energy_eV": 10.49, "electron_affinity_eV": 5.6, "ionisation_energy_hse06_eV": 11.68, "electron_affinity_hse06_eV": 5.14, "gap_at_face_eV": 4.41, "filled_surface_states_above_valence_top_eV": 0.32, "empty_surface_states_below_conduction_bottom_eV": 0.16, "tensile_surface_stress_averaged_over_directions_N_per_m": 0.3, "outer_atoms_move_out_from_slab_middle_A": {"F": 0.03}}, "ground_state": {"method": "r²SCAN", "program": "dft", "energy_above_hull_meV_per_atom": 38, "magnetic_order": "none"}, "notes_on_the_results": {"notes": ["Relaxing moves F atoms by up to 2.0 Å, so the values are of a face that has rearranged, and may no longer end as it was cut.", "The surface stress isn't converged with thickness: a thinner slab gives 0.1 N/m.", "Another cut of this face, which the learned potential puts about as low or lower, wasn't calculated to the end or failed a check.", "The remaining notes are on the crystal's structure and ground state.", "The crystal lies 38 meV per atom above another structure of this formula, one from our own calculations in space group Pban."]}, "run_times": {"this_property": ["The learned potential PET-OMat, first guess at the structure, which DFT may not use (13 atoms): 14 s on 4 vCPUs (AMD EPYC).", "The learned potential PET-OMat, screening and relaxations of candidate slabs, 4 runs (at most 128 atoms): from 2.0 min (1 face) to 12 min (13 faces) on 16 vCPUs (AMD EPYC), summing to 22 min.", "r²SCAN relaxation in a fixed cell, 7 runs (cell with vacuum): from 44 s (52 atoms, 6 k-points, 12 steps) to 2.6 min (117 atoms, 3 k-points, 9 steps) on 16 vCPUs (Intel Xeon), summing to 9.3 min.", "r²SCAN single point, 10 runs: from 13 s (26 atoms, 30 k-points) to 1.8 min (104 atoms, 6 k-points, cell with vacuum) on 16 vCPUs, summing to 7.8 min.", "r²SCAN single point, 5 runs: from 31 s (13 atoms, 72 k-points) to 66 s (26 atoms, 48 k-points) on 4 vCPUs (Intel Xeon), summing to 4.0 min.", "r²SCAN single point with band energies, 3 runs (cell with vacuum): from 50 s (78 atoms, 12 k-points, bands at 14 k-points) to 6.4 min (117 atoms, 8 k-points, bands at 14 k-points) on 16 vCPUs, summing to 8.8 min.", "r²SCAN single point with band energies, 2 runs (13 atoms, bands at 1 k-point): 16 s (36 k-points) and 18 s (45 k-points) on 4 vCPUs (Intel Xeon).", "HSE06 single point with band energies (13 atoms, 36 k-points, bands at 1 k-point): 18 s on 16 vCPUs (Intel Xeon).", "HSE06 single point, 3 runs (cell with vacuum): from 32 s (39 atoms, 4 k-points) to 1.9 min (78 atoms, 2 k-points) on 16 vCPUs (Intel Xeon), summing to 3.7 min.", "Together these used 14 vCPU-hours.", "These runs were for 5 cuts of its faces together."]}}